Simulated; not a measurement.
{"formula": "La2AuP2O", "space_group": "C2/m", "property": "surface energy and work function", "of": {"face": "(2 0 -3)", "termination": "P, with O at 0.17 Å beneath it as cut"}, "method": {"name": "r²SCAN on a slab", "program": "dft", "known_error": "In our r²SCAN tests, work functions were 0.2 eV too low on average and up to 0.7 (37 faces of 16 crystals), and five elements' mean surface energies within 21% of measurement; compounds' are untested."}, "notes": ["The surface stress is rough: in our test on one face of a metal, it went from 0.8 to 1.9 N/m with the mesh and the thickness.", "The cut breaks 10.2 La–P (3.05 to 3.28 Å), 5.1 La–Au (3.32 Å), 2.5 Au–P (2.50 Å) and 2.5 La–O (2.42 Å) bonds per nm², for the two new faces together.", "The slab is bare and stoichiometric. A learned potential (PET-OMat) chose its cut and starting positions, from which r²SCAN relaxed it. A reconstruction may have been missed, and no other thickness was tried.", "The values leave out spin–orbit coupling."], "caution": "The crystal's structure or ground state is in some doubt; see the notes after the results.", "structure": {"cell": {"a": 15.456, "b": 4.281, "c": 10.099, "beta": 130.46}, "sites": [["La", "4i", 0.1323, 0, 0.4522], ["La", "4i", 0.174, 0, 0.1147], ["Au", "4i", 0.413, 0, 0.2023], ["P", "4i", 0.1456, 0, 0.7674], ["P", "4i", 0.4537, 0, 0.8585], ["O", "4i", 0.2767, 0, 0.4243]], "relaxed_in": "r²SCAN", "starting_structure": "a calculated one from the Materials Project", "slab": {"atoms": 48, "thickness_A": 13.0, "surface_cell": {"a": 4.28, "b": 18.44, "gamma": 96.7}}}, "values": {"surface_energy_J_per_m2": 0.7, "work_function_eV": 3.51, "tensile_surface_stress_averaged_over_directions_N_per_m": 0.9, "outer_atoms_move_out_from_slab_middle_A": {"P": -0.17}}, "ground_state": {"method": "r²SCAN", "program": "dft", "energy_above_hull_meV_per_atom": 0, "magnetic_order": "none"}, "notes_on_the_results": {"notes": ["The remaining notes are on the crystal's structure and ground state.", "The ground state's bands, in r²SCAN, touch or overlap only slightly, and that functional can close a real gap."]}, "run_times": {"this_property": ["The learned potential PET-OMat, first guess at the structure, which DFT may not use (12 atoms): 7 s on 4 vCPUs (Intel Xeon).", "The learned potential PET-OMat, screening and relaxations of candidate slabs, 3 runs (at most 112 atoms): from 45 s (1 face) to 3.3 min (14 faces) on 16 vCPUs, summing to 5.1 min.", "r²SCAN relaxation in a fixed cell, 3 runs (cell with vacuum): from 1.7 min (48 atoms, 18 k-points, 7 steps) to 2.7 min (60 atoms, 16 k-points, 6 steps) on 16 vCPUs (AMD EPYC), summing to 6.5 min.", "r²SCAN single point, 6 runs: from 41 s (12 atoms, 780 k-points) to 1.7 min (60 atoms, 30 k-points, cell with vacuum) on 16 vCPUs (AMD EPYC), summing to 7.5 min.", "r²SCAN single point with band energies (60 atoms, 30 k-points, bands at 14 k-points, cell with vacuum): 2.8 min on 16 vCPUs (AMD EPYC).", "Together these used 5.8 vCPU-hours.", "These runs were for 3 cuts of its faces together."]}}